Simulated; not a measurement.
{"formula": "Pr2BiN", "space_group": "P4/nmm", "property": "relaxed structure and formation energy", "method": {"name": "r²SCAN+rVV10", "program": "our DFT code", "known_error": "On compounds with a large volume per atom in our tests, it missed measured formation enthalpies by 0.06 eV per atom and volumes by 1.7% on average. Its competing phases and elements may have used any of our builds. Put on one zero, their energies agreed within 0.13 meV per atom in nine of ten, but about one magnetic run in fifty ended in another state."}, "notes": ["A learned potential took the relaxation's first steps, and DFT finished it. No distortion of lower symmetry was looked for, except any that an order of spins or orbitals brings, so the crystal may be unstable against one.", "The values with spin–orbit coupling rest on a further run, with no atom moved. All the others leave it out. In our tests on six compounds, our DFT code and VASP differed by 0.01 eV per atom on average in the coupling's effect on the formation energy. The coupling's change in the states at the Fermi level is from a coarse mesh of k-points, which in our tests left it up to 0.06 per eV per atom off.", "The hull is built from a list of measured and predicted phases of these elements, in the same method. Most of those were relaxed by a learned potential and then loosely by DFT, which in a few left the potential's cell as it was.", "The states at the Fermi level are averaged over about 0.1 eV.", "A label such as Pr1 counts that element's sites, in the structure's order.", "The formation energy is relative to double hcp Pr, rhombohedral Bi and N₂ molecules.", "Our list of phases has no other structure of this formula, so none was compared.", "Pr is calculated as trivalent, with its 4f electrons held in the core, so their moment and levels are left out. Its PAW file is pslibrary's, regenerated with an added f projector that was set by agreement with VASP.", "Holding 4f in the core leaves false steps in formation energy from one lanthanide to the next. The energy above the hull mostly cancels these steps. A frozen 4f shell overstates the lanthanides' contraction.", "Its values with spin–orbit coupling are our DFT code's without it, plus the changes that VASP finds in r²SCAN, since our DFT code can't add it with our PAW files that hold 4f electrons in the core."], "caution": "Some of these results are doubtful; see the notes after them.", "values": {"formation_energy_eV_per_atom": -1.389, "energy_above_hull_meV_per_atom": 7, "band_gap_eV": 0.0, "states_at_fermi_level_per_eV_per_atom": 0.13, "unenhanced_sommerfeld_coefficient_mJ_per_K2_per_mol_of_atoms": 0.3, "density_g_per_cm3": 7.88, "volume_Å3_per_atom": 26.6, "magnetic_order_without_4f_moments": "none", "formation_energy_with_spin_orbit_eV_per_atom": -1.377, "band_gap_with_spin_orbit_eV": 0.0, "states_at_fermi_level_with_spin_orbit_per_eV_per_atom": 0.13, "dimensions_of_bonding": 3, "is_polar": false, "nearest_neighbours_Å": {"Pr–N": 2.3, "Pr–Bi": 3.37}, "neighbours": {"Pr1": "4 N at 2.50 Å, 8 Pr (4 at 3.36 and 4 at 3.89 Å) and 4 Bi at 3.73 Å", "Pr2": "1 N at 2.30 Å, 5 Bi (4 at 3.37 and 1 at 3.47 Å) and 4 Pr at 3.89 Å", "Bi": "9 Pr (4 at 3.37, 1 at 3.47 and 4 at 3.73 Å)", "N": "5 Pr (1 at 2.30 and 4 at 2.50 Å) [NPr₅ square pyramid]"}, "lowest_mixture_of_other_formulas": [{"formula": "PrBi", "space_group": "Fm-3m", "share_of_atoms": 0.5, "formation_energy_eV_per_atom": -1.219, "structure_is_from": "the Materials Project"}, {"formula": "PrN", "space_group": "Fm-3m", "share_of_atoms": 0.5, "formation_energy_eV_per_atom": -1.573, "structure_is_from": "the Materials Project"}], "energy_above_that_mixture_meV_per_atom": 7}, "structure": {"origin_choice": 2, "cell": {"a": 4.751, "c": 9.429}, "sites": [["Pr", "2a", 0.75, 0.25, 0], ["Pr", "2c", 0.25, 0.25, 0.3272], ["Bi", "2c", 0.25, 0.25, 0.6951], ["N", "2c", 0.25, 0.25, 0.0835]], "relaxed_in": "r²SCAN+rVV10", "before_relaxation": {"source": "a calculated one from the Materials Project", "space_group": "P4/nmm", "origin_choice": 2, "cell": {"a": 4.769, "c": 9.485}, "sites": [["Pr", "2a", 0.75, 0.25, 0], ["Pr", "2c", 0.25, 0.25, 0.3252], ["Bi", "2c", 0.25, 0.25, 0.6949], ["N", "2c", 0.25, 0.25, 0.0833]]}}, "notes_on_the_results": {"notes": ["Through its 4 N, Pr1 shares edges with 4 Pr, and corners with 8 Pr (Pr–N–Pr 108 to 143°). Through its 1 N, Pr2 shares corners with 4 Pr (Pr–N–Pr 108°). That count leaves out Bi.", "The relaxed crystal is itself among the listed phases, one from the Materials Project, and the Materials Project or the COD lists a sample in its space group.", "No lower state came from starting with parallel spins.", "It has no gap, as the valence and conduction bands overlap, by at least 0.36 eV.", "In VASP's r²SCAN it has no gap with spin–orbit coupling, as the valence and conduction bands overlap by at least 0.06 eV. Without it there is none, as they overlap by at least 0.36 eV. The two overlaps come from different k-points, so a change in them needn't all be the coupling's.", "Its bands, in r²SCAN+rVV10, touch or overlap only slightly, and that functional can close a real gap."]}, "run_times": {"relaxation_and_ground_state": ["Our DFT code, r²SCAN+rVV10 single point, 5 runs (8 atoms): from 8 s (144 k-points, light settings) to 13 s (432 k-points) on 4 vCPUs (AMD EPYC), summing to 54 s.", "Our DFT code, r²SCAN+rVV10 relaxation (8 atoms, 192 k-points, 5 steps): 9 s on 16 vCPUs (AMD EPYC).", "Our DFT code, r²SCAN+rVV10 single point with band energies, 2 runs (8 atoms, 192 k-points): 5 s (bands at 121 k-points) and 10 s (bands at 339 k-points) on 16 vCPUs (AMD EPYC).", "Our DFT code, r²SCAN+rVV10 single point with band energies, 2 runs (8 atoms, 192 k-points): 8 s (bands at 10 k-points) and 12 s (bands at 17 k-points) on 4 vCPUs (AMD EPYC)."]}}